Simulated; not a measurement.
{"formula": "Gd3MoO7", "space_group": "Pnma", "property": "electronic permittivity and Born charges", "method": {"name": "HSE06 perturbation theory, with the ions held, on the structure from r²SCAN+U (U = 2.7 eV on Mo), in its magnetic order", "program": "dft", "known_error": "In our tests of HSE06 on 15 magnetic insulators, beside four in which it gave no value or didn't finish, the electronic permittivity was typically 6% from the measured one, and no crystal's mean error was much over 10%, except in two compounds of Eu, whose values were 20 and 51% too high, but no tested crystal had a moment on a 4d or 5d metal."}, "notes": ["The indices and the reflectance, at normal incidence, hold well below the gap and above the vibrations, and the polarisability is by Clausius and Mossotti's relation. A single permittivity is a mean over directions, and the single index and the reflectance follow from the mean electronic permittivity. The principal indices are listed lowest first, and the birefringence is their spread.", "Tensors have x along a and y in the plane of a and b, and a Born tensor is that of the atom at its site's listed position, with a row for each direction of the field. An element's sites are numbered in the structure's order.", "The remaining notes are on the crystal's structure and ground state.", "The gap in r²SCAN+U may be too narrow, but a U on Mo or W can also open a gap in a crystal that is really a metal.", "r²SCAN+U can choose the wrong magnetic order, or give one to a crystal that really has none."], "caution": "Some of these results are doubtful; see the notes after them.", "values": {"electronic_permittivity": 4.52, "refractive_index": 2.12, "principal_refractive_indices": [2.086, 2.115, 2.173], "birefringence": 0.087, "reflectance_below_the_gap": 0.13, "electronic_polarisability_Å3_per_formula_unit": 19.2, "electronic_permittivity_tensor": [[4.47, 0, 0], [0, 4.72, 0], [0, 0, 4.35]], "born_charges_e": [{"site": "Gd1", "mean": 3.83, "tensor": [[4.09, 0, 0.27], [0, 3.71, 0], [0.13, 0, 3.69]]}, {"site": "Gd2", "mean": 4.14, "tensor": [[3.73, 0.05, -0.07], [0, 4.65, 0.16], [0.13, 0.17, 4.03]]}, {"site": "Mo", "mean": 6.42, "tensor": [[6.41, 0, 1.29], [0, 7.11, 0], [0.08, 0, 5.74]]}, {"site": "O1", "mean": -2.75, "tensor": [[-4.8, 0, 0.15], [0, -2.08, 0], [0.06, 0, -1.38]]}, {"site": "O2", "mean": -2.56, "tensor": [[-2.15, 0.44, -0.26], [0.23, -2.67, 0.56], [-0.23, 0.78, -2.85]]}, {"site": "O3", "mean": -2.67, "tensor": [[-2.07, 0.54, -0.23], [0.36, -3.62, 1.71], [-0.14, 1.55, -2.33]]}, {"site": "O4", "mean": -2.65, "tensor": [[-2.35, 0.01, 0.32], [0.05, -2.73, 0.08], [0.43, -0.15, -2.88]]}]}, "structure": {"cell": {"a": 7.396, "b": 10.666, "c": 7.543}, "sites": [["Gd", "4c", 0.017, 0.25, 0.2], ["Gd", "8d", 0.2466, 0.5256, 0.0417], ["Mo", "4c", 0.4959, 0.25, 0.7548], ["O", "4c", 0.2449, 0.25, 0.6505], ["O", "8d", 0.0398, 0.1262, 0.9498], ["O", "8d", 0.0454, 0.6086, 0.3952], ["O", "8d", 0.2396, 0.6164, 0.7684]], "relaxed_in": "r²SCAN+U (U = 2.7 eV on Mo)", "starting_structure": "a calculated one from the Alexandria database"}, "ground_state": {"method": "r²SCAN+U", "program": "dft", "energy_above_hull_meV_per_atom": 3, "magnetic_order": "ferrimagnetic"}, "notes_on_the_results": {"notes": ["Where the gap without exact exchange is narrow or closed, as it is here, HSE06's electronic permittivity can be far off.", "The structure's stability wasn't tested in HSE06. In r²SCAN+U a vibration at Γ is imaginary, at 50i cm⁻¹."]}, "run_times": {"this_property": ["HSE06 single point (44 atoms, 18 k-points, spin-polarised): 39 min on 16 vCPUs (Intel Xeon).", "HSE06 DFPT permittivity and Born charges with their ground state (44 atoms, 18 k-points, further k-points of its own for the field's response, spin-polarised): 46 min on 32 vCPUs (Intel Xeon).", "Together these used 35 vCPU-hours."]}}